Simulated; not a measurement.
{"formula": "YPd4P2", "space_group": "Pnma", "property": "relaxed structure and formation energy", "method": {"name": "r²SCAN", "program": "dft", "known_error": "On compounds other than oxides and halides in our tests, it missed measured formation enthalpies by 0.06 eV per atom and volumes by 1.6% on average. Its competing phases and elements may have used any of our builds. Put on one zero, their energies agreed within 0.13 meV per atom in nine of ten, but about one magnetic run in fifty ended in another state."}, "notes": ["A learned potential took the relaxation's first steps, and DFT finished it. No distortion of lower symmetry was looked for, except any that an order of spins or orbitals brings, so the crystal may be unstable against one.", "The hull is built from a list of measured and predicted phases of these elements, in the same method. Most of those were relaxed by a learned potential and then loosely by DFT, which in a few left the potential's cell as it was.", "In our tests the cohesive energies of 22 transition metals missed by 0.4 eV per atom on average, and a compound carries its elements' errors in proportion.", "The states at the Fermi level are averaged over about 0.1 eV.", "A label such as Pd1 counts that element's sites, in the structure's order.", "The formation energy is relative to hcp Y (ferromagnetic in r²SCAN, unlike the real metal; the moments lower that metal by about 40 meV per Y atom), fcc Pd (ferromagnetic in r²SCAN, unlike the real metal; the moments lower that metal by about 10 meV per Pd atom) and black P (measured enthalpies usually start from red P or else from white P, which lies higher)."], "caution": "Some of these results are doubtful; see the notes after them.", "structure": {"cell": {"a": 7.345, "b": 4.139, "c": 15.061}, "sites": [["Y", "4c", 0.1409, 0.25, 0.1829], ["Pd", "4c", 0.0187, 0.25, 0.6747], ["Pd", "4c", 0.0338, 0.25, 0.9419], ["Pd", "4c", 0.2366, 0.25, 0.3824], ["Pd", "4c", 0.3796, 0.25, 0.0077], ["P", "4c", 0.1911, 0.25, 0.8049], ["P", "4c", 0.223, 0.25, 0.554]], "relaxed_in": "r²SCAN", "before_relaxation": {"source": "a guess, made by putting other elements into another crystal's structure, and relaxing or resizing it with learned potentials", "space_group": "Pnma", "cell": {"a": 7.393, "b": 4.173, "c": 14.845}, "sites": [["Y", "4c", 0.1243, 0.25, 0.1845], ["Pd", "4c", 0.0263, 0.25, 0.6728], ["Pd", "4c", 0.0447, 0.25, 0.9446], ["Pd", "4c", 0.2333, 0.25, 0.3839], ["Pd", "4c", 0.3876, 0.25, 0.0192], ["P", "4c", 0.2002, 0.25, 0.8048], ["P", "4c", 0.2331, 0.25, 0.5511]]}}, "values": {"formation_energy_eV_per_atom": -0.917, "energy_above_hull_meV_per_atom": 0, "cohesive_energy_eV_per_atom": 4.82, "band_gap_eV": 0.0, "states_at_fermi_level_per_eV_per_atom": 0.32, "unenhanced_sommerfeld_coefficient_mJ_per_K2_per_mol_of_atoms": 0.74, "density_g_per_cm3": 8.36, "volume_Å3_per_atom": 16.35, "magnetic_order": "none", "dimensions_of_bonding": 3, "is_polar": false, "nearest_neighbours_Å": {"Pd–P": 2.28, "Y–P": 3.01}, "neighbours": {"Y": "6 P (2 at 3.01, 2 at 3.03 and 2 at 3.20 Å) and 9 Pd at 3.08 to 3.25 Å [YP₆ trigonal prism]", "Pd1": "3 P (1 at 2.33, 1 at 2.36 and 1 at 2.43 Å), 3 Pd (2 at 2.92 and 1 at 2.93 Å) and 4 Y (2 at 3.20 and 2 at 3.25 Å) [distorted PdP₃ trigonal plane]", "Pd2": "2 P at 2.28 and 2.36 Å (121° apart), 5 Pd (1 at 2.73, 2 at 2.76 and 2 at 2.82 Å) and 2 Y at 3.08 Å", "Pd3": "3 P (2 at 2.43 and 1 at 2.59 Å), 7 Pd at 2.82 to 3.10 Å and 2 Y at 3.09 and 3.13 Å", "Pd4": "3 P (2 at 2.31 and 1 at 2.69 Å, the nearest two 127° apart), 7 Pd (3 at 2.73, 3 at 2.93 and 1 at 3.10 Å) and 1 Y at 3.17 Å [1 more P at 3.35 Å]", "P1": "5 Pd (1 at 2.33, 1 at 2.36 and 3 at 2.43 Å) and 4 Y (2 at 3.03 and 2 at 3.20 Å)", "P2": "6 Pd at 2.28 to 2.69 Å and 2 Y at 3.01 Å [distorted PPd₆Y₂ triangular dodecahedron]"}, "lowest_mixture_of_other_formulas": [{"formula": "Y2Pd21P6", "space_group": "Fm-3m", "share_of_atoms": 0.46, "formation_energy_eV_per_atom": -0.681, "structure_is_from": "Alexandria"}, {"formula": "Pd3P", "space_group": "Pnma", "share_of_atoms": 0.318, "formation_energy_eV_per_atom": -0.509, "structure_is_from": "the Materials Project"}, {"formula": "YP", "space_group": "Fm-3m", "share_of_atoms": 0.222, "formation_energy_eV_per_atom": -1.872, "structure_is_from": "the Materials Project"}], "energy_above_that_mixture_meV_per_atom": -26}, "notes_on_the_results": {"notes": ["Through its 6 P, Y shares faces with 2 Y, edges with 2 Y and 9 Pd, and corners with 4 Y (Y–P–Y 142°) and 14 Pd. Through its 2 to 3 P, each Pd shares edges with 1 to 4 Y and 0 to 2 Pd, and corners with 2 to 6 Y and 9 to 13 Pd (Pd–P–Pd 71 to 161°).", "Learned potentials relaxed some other structures of this formula and put them higher, and DFT didn't calculate them, so one may still be lower.", "No lower state came from starting with parallel spins."]}, "run_times": {"relaxation_and_ground_state": ["The learned potential PET-MAD, first guess at the structure, which DFT may not use (28 atoms): 13 s on 4 vCPUs (AMD EPYC).", "r²SCAN single point (28 atoms, 24 k-points, spin-polarised): 81 s on 4 vCPUs (Intel Xeon).", "r²SCAN single point, 4 runs (28 atoms): from 14 s (80 k-points, light settings) to 38 s (80 k-points, spin-polarised, light settings) on 16 vCPUs (Intel Xeon), summing to 1.9 min.", "r²SCAN relaxation, 2 runs (28 atoms, 6 steps): 43 s (80 k-points) and 99 s (216 k-points) on 16 vCPUs (Intel Xeon).", "r²SCAN single point with band energies (28 atoms, 96 k-points, bands at 126 k-points): 21 s on 16 vCPUs (AMD EPYC).", "Together these used 80 vCPU-minutes."]}}